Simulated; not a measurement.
{"material": "amorphous Ge₅₀Si₁₄Se₂₁Te₁₅", "nominal_atomic_percent": {"Ge": 50.0, "Se": 21.0, "Si": 14.0, "Te": 15.0}, "how_its_cells_were_made": "A learned potential (a NEP) cooled 6 melts of about 100 atoms (starting temperature 1200 K) at 0.7 K/ps, under 0.3 GPa, and another, PET-MAD, annealed them. VASP, in r²SCAN+rVV10 without spin, then relaxed each glass's atoms and volume at 0 K. The melts were cooled under a load, which was chosen to bring six trial glasses near their measured densities. So fast a quench leaves more disorder than a real glass has, and the composition may really crystallise or unmix.", "cell": "Number 1 of 6. One cell's values scatter about the glass's.", "atoms_in_the_cell": {"Ge": 50, "Se": 21, "Si": 14, "Te": 15}, "structure": {"method": "A learned potential's quench, last relaxed in r²SCAN+rVV10 by our DFT code.", "cubic_cell_side_angstrom": 13.856, "positions_angstrom": {"Ge": [[2.22, 9.52, 13.3], [12.81, 0.48, 13.22], [1.1, 11.06, 3.25], [3.2, 9.26, 6.13], [5.97, 0.22, 3.1], [10.82, 4.93, 5.51], [13.67, 3.95, 0.39], [6.01, 13.79, 11.14], [4.63, 13.08, 13.1], [1.11, 10.15, 9.9], [4.09, 10.84, 12.34], [0.09, 9.02, 11.88], [0.82, 2.82, 4.97], [6.13, 12.58, 1.13], [10.12, 1.46, 1.16], [2.66, 4.51, 8.8], [5.2, 10.18, 8.75], [2.41, 13.59, 0.03], [11.8, 12.13, 2.26], [8.18, 5.36, 11.8], [10.93, 9.91, 2.79], [12.58, 1.93, 1.28], [9.85, 0.75, 4.59], [1.22, 11.44, 0.77], [0.27, 1.34, 3.07], [7.05, 10.13, 3.7], [6.49, 2.97, 13.83], [13.49, 12.97, 3.84], [3.37, 11.19, 10.04], [5.98, 7.8, 13.45], [2.42, 1.22, 1.92], [4.88, 0.98, 9.2], [0.83, 0.25, 9.91], [4.67, 7.91, 7.83], [12.73, 11.97, 13.84], [11.61, 10.78, 11.94], [7.46, 1.7, 11.98], [7.42, 0.06, 5.12], [0.96, 6.69, 8.47], [0.07, 8.93, 4.27], [1.1, 0.94, 12.22], [11.03, 6.41, 2.29], [1.4, 5.54, 5.85], [5.44, 12.11, 7.22], [3.32, 11.54, 4.16], [6.7, 4.28, 8.62], [2.91, 13.34, 8.92], [2.98, 12.37, 6.62], [8.64, 9.74, 1.8], [7.86, 11.24, 13.83]], "Se": [[12.67, 8.41, 2.06], [6.99, 2.88, 6.77], [10.87, 2.83, 6.68], [11.29, 1.49, 11.61], [10.8, 10.07, 5.18], [8.42, 4.44, 0.09], [7.36, 11.52, 5.72], [3.61, 4.85, 6.6], [9.77, 9.59, 8.35], [6.01, 6.22, 11.59], [4.77, 3.37, 9.87], [4.28, 3.66, 13.33], [12.31, 4.79, 3.7], [11.42, 6.61, 7.09], [12.73, 13.3, 6.15], [8.61, 5.49, 4.75], [6.28, 8.17, 4.84], [8.39, 3.38, 10.35], [9.66, 13.22, 2.35], [1.52, 4.87, 1.89], [4.93, 3.97, 3.13]], "Si": [[13.01, 1.74, 6.43], [6.89, 6.82, 8.13], [9.51, 0.72, 12.77], [7.86, 12.3, 10.54], [3.63, 0.02, 3.55], [7.02, 10.09, 10.28], [9.45, 12.27, 12.31], [8.26, 8.25, 9.52], [6.3, 9.94, 12.48], [10.02, 8.33, 6.48], [6.41, 2.39, 2.3], [3.29, 3.42, 1.56], [6.56, 0.55, 7.46], [7.99, 7.23, 6.07]], "Te": [[8.78, 13.78, 8.67], [13.5, 2.31, 8.85], [13.0, 12.06, 9.82], [3.49, 7.38, 0.31], [3.22, 7.09, 9.87], [11.91, 5.73, 13.7], [0.64, 9.18, 7.48], [8.86, 2.84, 3.04], [1.1, 3.52, 12.02], [7.98, 7.31, 1.31], [13.58, 6.64, 10.82], [2.47, 7.53, 4.17], [3.07, 1.2, 5.75], [9.9, 7.11, 11.08], [4.9, 10.45, 2.17]]}}, "density": {"method": "The volume that VASP's r²SCAN+rVV10 gave after the learned potential's quench.", "known_error": "It was about 4% under the measured density in 32 chalcogenide glasses and films.", "g_per_cm3": 4.74}, "thermal_conductivity": {"method": "Calculated by the harmonic theory of Allen and Feldman, in r²SCAN+rVV10 without spin, by our plane-wave PAW DFT code. That relaxed the cell's atoms again at its volume, to 0.003 eV/Å, and found its force constants by perturbation theory, at 300 eV and Γ. They were interpolated to 4×4×4 wavevectors. The long-ranged forces of the Born charges are left out in this cell, where the filled and empty levels at that k-point, which may be a defect's, lie within 0.5 eV, and the levels there are smeared by 0.05 eV. A mode's diffusivity sums its couplings to the others by the heat flux, and we gave that sum's delta function a Gaussian's standard deviation of 0.49 meV, which is four spacings of the lower half of the modes. The modes have Bose–Einstein statistics, and the structure is frozen at every temperature. Anharmonicity, the long free paths of sound waves, any electrons' heat and a film's interfaces are left out.", "known_error": "It usually reads low, and it failed its check on changes. For about 35 chalcogenide glasses and films at room temperature, it gave a median of about 0.75 of the measured value, and 0.6 to 1.15 for eight in ten. Most bulk selenides read about 0.7, as did Ge₂Sb₂Te₅, the best-measured film, while one laboratory's films and two Te-rich glasses mostly read high. It followed the changes among bulk Ge–Ga–Se glasses, but among like tellurides it did worse than assuming none. Other temperatures are unchecked, and many such glasses soften or crystallise below 600 K.", "at_300_k_w_per_m_k": 0.201, "along_x_y_and_z_at_300_k_w_per_m_k": [0.183, 0.202, 0.216], "by_temperature_w_per_m_k": {"100 K": 0.175, "150 K": 0.189, "200 K": 0.196, "250 K": 0.199, "300 K": 0.201, "400 K": 0.202, "500 K": 0.203, "600 K": 0.204}}, "run_times": ["r²SCAN+rVV10 relaxation, perturbation theory and Allen–Feldman sums in our DFT code (100 atoms): 728 s on 16 vCPUs (AMD EPYC)."]}